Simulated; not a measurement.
{"formula": "SrMg5Al2", "space_group": "Immm", "property": "optical response and colour of a metal", "method": {"name": "r²SCAN", "program": "dft", "known_error": "In our tests on 21 metals, its reflectance near 633 nm missed the measured one by 4 percentage points in the median, but by 19 to 28 in copper, TiN and AuAl₂, and in an earlier test by 38 in VN."}, "notes": ["The spectrum is that of independent particles, without local fields or spin–orbit coupling. The free electrons' damping isn't calculated, but taken as 0.1 eV. The transitions between bands are smeared by 0.1 eV, and their lifetimes, which would smooth peaks and dips, are left out.", "A reflectance is a flat surface's at normal incidence, and the colour is that of its mirror reflection in daylight. They and ε are means over polarisations. The film is free-standing and has that mean ε, and the sunlight is AM1.5G. The sphere is far smaller than the wavelength, and a value for a range is a mean over photon energy.", "The lowest plasmon is taken as the first energy at which ε₁ rises through zero with an ε₂ under 2, or under 5 if that zero is sharp. The strongest peak of energy loss can lie far higher. Over 8 eV ε₁ often grazes zero, so the plasmon can be many eV wide, and another zero could have counted. Its energy hasn't been tested against measurement."], "values": {"unscreened_plasma_energy_of_free_electrons_eV": 4.56, "least_unscreened_plasma_energy_over_polarisations_eV": 4.48, "polarisation_of_plasmon_and_onset": "none, as they are those of the mean ε", "lowest_plasmon_eV": 11.06, "interband_onset_eV": null, "reflectance_percent": {"450 nm": 73, "550 nm": 70, "633 nm": 68, "650 nm": 67}, "permittivity_at_633_nm": {"ε1": -12, "ε2": 32}, "interband_ε2": {"0.5 eV": 34, "0.75 eV": 23, "1 eV": 18, "1.25 eV": 27, "1.5 eV": 45, "2 eV": 30, "3 eV": 9.6, "5 eV": 1.6}, "plasmonic_quality_−ε1/ε2_at_633_nm": 0.38, "colour_CIELAB": {"L*": 87, "a*": 0, "b*": -2, "C*": 2}, "sunlight_absorbed_by_an_opaque_piece_percent": 33, "daylight_through_a_10_nm_film_percent": 16, "width_of_hyperbolic_range_eV": 0.0, "absorption_of_a_small_sphere_in_water_um2_per_um3": {"400 to 700 nm": 11, "700 to 1350 nm": 4.0}, "mean_interband_ε2_from_800_to_2500_nm": 28}, "structure": {"cell": {"a": 4.486, "b": 8.355, "c": 10.748}, "sites": [["Sr", "2a", 0, 0, 0], ["Mg", "2d", 0.5, 0, 0.5], ["Mg", "8l", 0, 0.1812, 0.3447], ["Al", "4j", 0.5, 0, 0.2408]], "relaxed_in": "r²SCAN", "starting_structure": "a calculated one from the Alexandria database"}, "ground_state": {"method": "r²SCAN", "program": "dft", "energy_above_hull_meV_per_atom": 34, "magnetic_order": "none"}, "notes_on_the_results": {"notes": ["The free electrons' plasma energy is 4.56 eV (4.6 along a, 4.6 along b and 4.5 along c). The mean ε₁ first rises through zero at 1.02 eV, but with an ε₂ of 19 that is too damped to count as a plasmon. The lowest zero that is sharp, or has little loss, is the plasmon at 11.06 eV.", "Up to 8 eV, the mean ε₂ of the transitions between bands has a local peak of 45 at 1.5 eV. It is already over 1 at 0.3 eV, the lowest energy that is looked at, so no onset is given. A clear window, in which it stays under 1 just above the plasmon, is looked for only where the plasmon lies under 5 eV.", "At 633 nm, depending on the polarisation, it reflects 69% along a, 72% along b and 64% along c, a contrast of 8 points.", "Between 0.5 and 5 eV, a small sphere of it in water absorbs with its most prominent peak at 1.04 eV, where its cross-section for each volume is 5.8 μm² per μm³ and ε is −0.83 + 14i for the polarisation that absorbs most. By 5 eV that cross-section has risen further, to 287. The sphere's plasmon needs ε₁ near −3.5 and a small ε₂.", "From 0.76 eV to 0.89 eV, ε₁ is negative for one polarisation and positive for another, and that is the widest of several such stretches. But to count as hyperbolic it has to be larger in size than ε₂ in both, and no such range is 0.05 eV wide. Within that stretch it comes nearest at 0.80 eV, where ε is −26 + 26i along a, −17 + 22i along b and 2.7 + 30i along c."]}, "run_times": {"this_property": ["r²SCAN single point with independent-particle optics (8 atoms, 288 k-points, 72-point k-mesh for the optics, 95 bands, k·p interpolation between the k-points): 59 s on 4 vCPUs (AMD EPYC)."]}}